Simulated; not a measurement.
{"formula": "CaAgBi", "space_group": "P6_3mc", "property": "point defect", "of": {"defect": "Ca vacancy"}, "method": {"name": "HSE06 supercell at one k-point, with the atoms held where r²SCAN+rVV10 left them after a search in PBEsol, and corrected for its size", "program": "VASP 6.6.1, with our DFT code for the band gap and the permittivities, and pydefect 0.10.1 for the correction", "known_error": "This sort of defect wasn't checked systematically, but donors' levels deeper than 0.1 eV were 0.3 eV from measured ones on average, and anion vacancies' 0.5 eV; those tests had no host whose gap r²SCAN closes."}, "notes": ["At a charge of 0 or above, the vacancy's holes can bond the anions around it in many ways. So further starting structures brought those anions together, or moved one towards the empty site. The most promising new structures, if any, were also relaxed in r²SCAN+rVV10, and count where it finds them clearly lower. A still lower one isn't ruled out."], "caution": "Some of these results are doubtful; see the notes after them.", "structure": {"cell": {"a": 4.826, "c": 7.761}, "sites": [["Ca", "2a", 0, 0, 0], ["Ag", "2b", "1/3", "2/3", 0.1828], ["Bi", "2b", "1/3", "2/3", 0.7842]], "relaxed_in": "r²SCAN+rVV10", "starting_structure": "a calculated one from the Materials Project"}, "values": {"host_band_gap_eV": 0.13, "stable_charges": [0, -1, -2], "transition_levels": [{"charges": "0/-1", "above_valence_band_eV": 0.0, "below_conduction_band_eV": 0.13, "kind": "shallow acceptor"}, {"charges": "-1/-2", "above_valence_band_eV": 0.02, "below_conduction_band_eV": 0.11, "kind": "shallow acceptor"}]}, "ground_state": {"method": "r²SCAN+rVV10", "program": "our DFT code", "energy_above_hull_meV_per_atom": 0, "magnetic_order": "none"}, "notes_on_the_results": {"notes": ["Charges from +2 to −2 were calculated, in a supercell of 48 atoms whose images lie 9.7 Å apart. There, at one mean-value k-point, away from Γ, VASP relaxed 19 defect structures with PBEsol, and then, with r²SCAN+rVV10, the best at each charge that the defect held. A relaxation stops, often at its first step in the second functional, once it is predicted to gain under 4 meV more in the first or 8 meV in the second, and that gain is counted. One that runs out of steps may have up to 50 meV left. The size correction (after Kumagai and Oba) uses a static permittivity of 27 to 34 by axis, from our DFT code's perturbation theory with r²SCAN. That functional gives this crystal a direct gap of only 0.12 eV, so the permittivity is a rough one, from a coarse k-mesh that avoids the points of high symmetry.", "VASP then ran HSE06 on two of the defect's structures and on the perfect cell, with the atoms held. Those are the states that were stable in r²SCAN or might become so, and the hybrid hasn't tested any other charge. The valence-band top is the perfect cell's highest level, moved by r²SCAN's step from its k-point to the true top, and the gap of 0.1 eV is HSE06's by our DFT code. Spin–orbit coupling is left out, and may narrow that gap by up to about 1 eV.", "As the Fermi level rises through the gap, the defect's charge goes from 0 to −1, then −2. (0/−1) is shallow: no deeper state of its hole was found, and a hydrogen-like model with a calculated band mass of 0.26 free-electron masses binds it by under 0.01 eV. (−1/−2) is shallow: no deeper state of its hole was found, and a hydrogen-like model with a calculated band mass of 0.26 free-electron masses binds it by roughly 0.017 eV. No positive state was found to be stable in the gap.", "Counting from the valence-band top, the study from r²SCAN+rVV10's energies, in the same gap, has (0/−1) shallow, under 0.01 eV from the valence-band top by a hydrogen-like model; (−1/−2) shallow, about 0.017 eV from the valence-band top by a hydrogen-like model.", "At a charge of −2, its 6 nearest Ag (at first 3.13 to 3.72 Å away) move about 0.05 Å inwards, and its 6 nearest Bi (at first 3.25 to 3.55 Å away) move about 0.05 Å inwards.", "In HSE06 some of the charge is in a band at a charge of −1, so that state is left out.", "These further numbers aren't settled. A state at a charge of −1 isn't counted, since some of the charge is in a band. If it is counted, then by HSE06's own states, at −1 and −2, (−1/−2) lies 0.45 eV inside the valence band. The energy of so spread a hole depends on the cell. At its one k-point, the perfect crystal's highest filled level lies 0.82 eV below the valence-band top, and the hole gains up to 0.10 eV by exchange with itself.", "With so narrow a gap in r²SCAN the bands are far from parabolic, so the band mass is rough, and so is a shallow level's depth.", "A shallow level's depth isn't the hybrid's own, since the model takes its mass and permittivity from the study in r²SCAN. The level (−1/−2) lies so near the conduction-band bottom that the charge −2 may not be stable.", "The remaining notes are on the crystal's structure and ground state.", "In r²SCAN+rVV10, a gap as narrow as this crystal's is often half the real one, or less.", "Spin–orbit coupling takes the ground state's density of states at the Fermi level from 0.00 to 0.04 per eV per atom."]}, "run_times": {"this_property": ["Our DFT code, r²SCAN single point, 2 runs (6 atoms): 6 s (75 k-points) and 9 s (320 k-points) on 4 vCPUs (AMD EPYC).", "Our DFT code, r²SCAN single point with band energies, 6 runs (6 atoms): from 9 s (196 k-points, bands at 3 k-points) to 20 s (196 k-points, bands at 88 k-points) on 4 vCPUs (AMD EPYC), summing to 73 s.", "Our DFT code, HSE06 single point with band energies, 4 runs (6 atoms, 144 k-points): from 43 s (bands at 2 k-points) to 2.6 min (bands at 13 k-points) on 16 vCPUs (AMD EPYC), summing to 8.4 min.", "Our DFT code, r²SCAN DFPT permittivity and Born charges with their ground state (6 atoms, 75 k-points): 3.6 min on 4 vCPUs (AMD EPYC).", "Our DFT code, r²SCAN DFPT Γ-point phonons with their ground state (6 atoms, 75 k-points): 12 min on 4 vCPUs (AMD EPYC).", "pydefect, finite-size charge corrections, 17 runs: 2 to 3 s each on 4 vCPUs, summing to 40 s.", "Its runs, timed or not, include those on the perfect crystal, and the semilocal search for the defect's structures."]}}